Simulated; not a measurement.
{"formula": "MgNi15Sn4", "space_group": "P4/mmm", "property": "plasma frequency and Fermi velocity", "method": {"name": "r²SCAN", "program": "The DFT code and BoltzTraP2 26.3.1", "known_error": "In our tests on 28 metals, its plasma frequencies missed the measured ones by 13% in the median and were mostly too high, most of all in the magnets Fe and FeSn, at 1.7 and 2.6 times the measured."}, "notes": ["BoltzTraP2 interpolated the bands from 546 irreducible k-points. The sums over the Fermi surface are at 300 K, without spin–orbit coupling. The plasma frequency is Drude's, unscreened. All electrons are taken to have one mean free path λ, which isn't calculated. Correlations that make electrons heavier are left out.", "These are the figures of the magnetic order that is given, and can change much with that order.", "The remaining notes are on the crystal's structure and ground state.", "r²SCAN can give a metal moments that are too large, or that the real one lacks, and can choose the wrong order."], "caution": "The crystal's structure or ground state is in some doubt; see the notes after the results.", "structure": {"cell": {"a": 3.681, "c": 18.296}, "sites": [["Mg", "1a", 0, 0, 0], ["Ni", "1c", 0.5, 0.5, 0], ["Ni", "2e", 0, 0.5, 0.5], ["Ni", "2h", 0.5, 0.5, 0.1985], ["Ni", "2h", 0.5, 0.5, 0.3991], ["Ni", "4i", 0, 0.5, 0.0963], ["Ni", "4i", 0, 0.5, 0.2978], ["Sn", "2g", 0, 0, 0.1962], ["Sn", "2g", 0, 0, 0.3989]], "relaxed_in": "r²SCAN", "starting_structure": "a calculated one from the Alexandria database"}, "values": {"plasma_frequency_eV": 2.24, "rms_fermi_velocity_1e5_m_per_s": 1.97, "resistivity_times_mean_free_path_1e-16_ohm_m2": 24.0, "lowest_plasma_frequency_eV": 1.64, "highest_plasma_frequency_eV": 2.49, "resistivity_times_mean_free_path_along_best_axis_1e-16_ohm_m2": 19.6, "resistivity_times_mean_free_path_along_worst_axis_1e-16_ohm_m2": 44.1, "spin_polarisation_of_current_percent": 26}, "ground_state": {"method": "r²SCAN", "program": "dft", "energy_above_hull_meV_per_atom": 26, "magnetic_order": "ferromagnetic", "kind_of_order_is_decided_in_this_method": false}, "notes_on_the_results": {"notes": ["The plasma frequency is 2.49 eV in the ab plane and 1.64 along c, with a root mean square of 2.24.", "The resistivity times λ is 19.6 × 10⁻¹⁶ Ω m² in the ab plane and 44.1 along c, with a harmonic mean of 24.0.", "The mean plasma frequency is 1.78 eV for the majority spin and 1.36 eV for the minority spin, which add in squares. In these sums the two spins have 0.10 and 0.51 states per eV and atom, with root-mean-square velocities of 3.81 and 1.31 × 10⁵ m/s. With one relaxation time, the current's spin polarisation is 26%, in favour of the majority spin.", "The remaining notes are on the crystal's structure and ground state.", "The magnetic order is undecided, since the lowest states are too close to rank with confidence."]}, "run_times": {"this_property": ["r²SCAN single point with band energies, 12 runs (20 atoms, 900 k-points, spin-polarised): from 55 s (bands at 182 k-points) to 3.0 min (bands at 160 k-points) on 16 vCPUs, summing to 23 min.", "BoltzTraP2, band interpolation and Boltzmann transport, 4 runs (20 atoms): from 5 s (35 bands, 45 irreducible k-points) to 9 s (35 bands, 546 irreducible k-points) on 4 vCPUs (AMD EPYC), summing to 28 s.", "Together these used 6.1 vCPU-hours."]}}